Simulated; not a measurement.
{"formula": "LaY2Ir", "space_group": "Pnma", "property": "electric field gradients and quadrupole couplings", "method": {"name": "r²SCAN", "program": "dft", "known_error": "These runs use the DFT code's usual PAW data, as the ground state did."}, "notes": ["The gradients are for atoms at rest. Vzz is the tensor's principal value of largest size. A coupling is the size of eQVzz/h, for the isotope's tabulated quadrupole moment Q (Stone, IAEA, INDC(NDS)-0833, 2021).", "Spin–orbit coupling is left out, which can move the gradients at and beside Ir. In our tests it moved some heavy elements' by next to nothing, and Bi's in Bi₂Se₃ by over half.", "The gradients are those of the magnetic state, whose order, uneven filling of the orbitals or slight distortion can give a site a gradient or an asymmetry that the structure's symmetry forbids. Where it makes a site's atoms differ, the largest is given. An NQR line leaves out the hyperfine field of that order, which would split it."], "caution": "Some of these results are doubtful; see the notes after them.", "values": {"sites": {"La": {"Vzz_1e21_V_per_m2": -8.43, "asymmetry": 0.01, "isotope": "139La", "quadrupole_coupling_size_MHz": 42.0, "highest_NQR_line_MHz": 9.0}, "Y": {"Vzz_1e21_V_per_m2": -6.0, "asymmetry": 0.99}, "Ir": {"Vzz_1e21_V_per_m2": 33.8, "asymmetry": 0.38, "Vzz_axis": "at 12° to its shortest bond (to La)", "isotope": "191Ir", "quadrupole_coupling_size_MHz": 667, "highest_NQR_line_MHz": 341}}}, "structure": {"cell": {"a": 7.296, "b": 9.585, "c": 6.578}, "sites": [["La", "4c", 0.0475, 0.25, 0.136], ["Y", "8d", 0.1671, 0.0667, 0.6726], ["Ir", "4c", 0.3769, 0.25, 0.9421]], "relaxed_in": "r²SCAN", "starting_structure": "a calculated one from the Alexandria database"}, "ground_state": {"method": "r²SCAN", "program": "dft", "energy_above_hull_meV_per_atom": null, "magnetic_order": "ferromagnetic", "kind_of_order_is_decided_in_this_method": false}, "notes_on_the_results": {"notes": ["By Löwdin's projections in the DFT code, Ir's d orbitals hold 8.11 electrons, and dxy + dx²−y² − (dxz + dyz)/2 − dz² is +0.04, with z along the axis of Vzz. These counts move charge from anions to cations, so they compare only between sites with like neighbours, and to about 0.03 electron. A positive imbalance makes Vzz more positive, but uneven p orbitals, which aren't counted, often outweigh it.", "The gradient at Ir is less sure than the known error says.", "At La and Y, a coarser mesh of k-points may change the gradient by up to a quarter, or by 0.04 × 10²¹ V/m² where it is small.", "Where the asymmetry is near 1, Vzz's sign and axis say little.", "The remaining notes are on the crystal's structure and ground state.", "The magnetic order is undecided, since the lowest states are too close to rank with confidence. DFT often gives a metal weak moments that the real one lacks, so this one's may not be real.", "We don't give the energy above the hull, which is in doubt."]}, "run_times": {"this_property": ["r²SCAN single point with electric field gradients (16 atoms, 420 k-points, spin-polarised): 2.8 min on 16 vCPUs (Intel Xeon).", "r²SCAN single point with electric field gradients on a coarser k-mesh as a check (16 atoms, 200 k-points, spin-polarised): 88 s on 16 vCPUs (Intel Xeon).", "r²SCAN single point, 2 runs (16 atoms, 200 k-points, spin-polarised): 76 s to 1.7 min each on 16 vCPUs (AMD EPYC).", "Together these used 1.9 vCPU-hours."]}}